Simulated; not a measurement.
{"formula": "Y2SnSe4", "space_group": "Cmcm", "property": "electric field gradients and quadrupole couplings", "method": {"name": "r²SCAN+rVV10", "program": "dft", "known_error": "In our tests on 74 crystals, 83 quadrupole couplings of various elements lay typically 10% from the measured ones, and within 25% four times in five, though small ones can be far off."}, "notes": ["The gradients are for atoms at rest. Vzz is the tensor's principal value of largest size. A site's number counts its element's sites in the structure's order.", "Spin–orbit coupling is left out, which can move the gradients at and beside Sn. In our tests it moved some heavy elements' by next to nothing, and Bi's in Bi₂Se₃ by over half.", "The remaining notes are on the crystal's structure and ground state.", "The gap in r²SCAN+rVV10 is typically 20 to 30% too narrow, by our tests."], "caution": "Some of these results are doubtful; see the notes after them.", "structure": {"cell": {"a": 4.073, "b": 13.429, "c": 13.965}, "sites": [["Y", "8f", 0, 0.3629, 0.066], ["Sn", "4c", 0, 0.1016, 0.25], ["Se", "4a", 0, 0, 0], ["Se", "4c", 0, 0.455, 0.25], ["Se", "8f", 0, 0.2711, 0.6174]], "relaxed_in": "r²SCAN+rVV10", "starting_structure": "a calculated one from the Alexandria database"}, "values": {"sites": {"Y": {"Vzz_1e21_V_per_m2": -1.69, "asymmetry": 0.61}, "Sn": {"Vzz_1e21_V_per_m2": 18.7, "asymmetry": 0.1}, "Se1": {"Vzz_1e21_V_per_m2": -2.77, "asymmetry": 0.86, "Vzz_axis": "at 73° to its shortest bond (to Y)"}, "Se2": {"Vzz_1e21_V_per_m2": -8.38, "asymmetry": 0.24, "Vzz_axis": "along c"}, "Se3": {"Vzz_1e21_V_per_m2": -5.15, "asymmetry": 0.92, "Vzz_axis": "at 76° to its shortest bond (to Y)"}}}, "ground_state": {"method": "r²SCAN+rVV10", "program": "dft", "energy_above_hull_meV_per_atom": 38, "magnetic_order": "none"}, "notes_on_the_results": {"notes": ["By Löwdin's projections, Se1's p orbital along the axis of Vzz holds 1.64 electrons, and the two across it 1.59 each on average; Se2's p orbital along the axis of Vzz holds 1.65 electrons, and the two across it 1.52 each on average; Se3's p orbital along the axis of Vzz holds 1.62 electrons, and the two across it 1.55 each on average. These counts move charge from anions to cations, so they compare only between sites with like neighbours, and to about 0.03 electron. In our tests an imbalance of under 0.2 electron followed the gradient poorly.", "Where the asymmetry is near 1, Vzz's sign and axis say little."]}, "run_times": {"this_property": ["r²SCAN+rVV10 single point with electric field gradients (14 atoms, 96 k-points): 34 s on 4 vCPUs (AMD EPYC).", "r²SCAN+rVV10 single point (14 atoms, 96 k-points): 49 s on 4 vCPUs (AMD EPYC).", "Together these used 5.5 vCPU-minutes."]}}